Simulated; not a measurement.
{"formula": "Fr3RhH6", "space_group": "Fm-3m", "property": "band gap", "method": {"name": "HSE06, without phonons or spin–orbit coupling, but for the values that name the coupling", "program": "dft", "known_error": "In our tests on 13 compounds of Ru, Rh or Os without moments, to which it gave under 2.3 eV, HSE06's gap was always wider than the measured one, by 0.35 eV on average."}, "notes": ["If this gap lies between the filled and the empty d levels of Rh, excitations within that shell can absorb light far below it.", "The change that spin–orbit coupling makes to the gap is from HSE06 made self-consistent with it.", "The remaining notes are on the crystal's structure and ground state.", "Nearly all the compounds of Fr from which the hull is built are copies of like elements' compounds, so a missing competing phase is likelier than usual."], "structure": {"cell": {"a": 9.295}, "sites": [["Fr", "4a", 0, 0, 0], ["Fr", "8c", 0.25, 0.25, 0.25], ["Rh", "4b", 0.5, 0.5, 0.5], ["H", "24e", 0.32, 0, 0]], "relaxed_in": "r²SCAN", "starting_structure": "a guess, made by putting other elements into another crystal's structure, with its cell estimated from like compounds, by learned potentials and a fit to DFT's volumes"}, "values": {"band_gap_eV": 4.23, "gap_type": "direct", "valence_top_at": "Γ", "conduction_bottom_at": "Γ", "least_direct_gap_eV": 4.23, "band_gap_with_spin_orbit_eV": 4.14, "least_direct_gap_with_spin_orbit_eV": 4.14}, "ground_state": {"method": "r²SCAN", "program": "dft", "energy_above_hull_meV_per_atom": 0, "band_gap_eV": 3.09, "band_gap_with_spin_orbit_eV": 3.03, "magnetic_order": "none"}, "run_times": {"this_property": ["HSE06 single point with band energies (10 atoms, 3×3×3 k-mesh, bands at 4 k-points): 17 s on 16 vCPUs (Intel Xeon).", "HSE06 single point (10 atoms, 16 k-points): 4 s on 16 vCPUs (AMD EPYC).", "HSE06+SOC single point (10 atoms, 16 k-points): 1.8 min on 16 vCPUs (Intel Xeon).", "Together these used 34 vCPU-minutes."]}}